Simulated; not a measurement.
{"formula": "MoRuP", "space_group": "Pnma", "property": "magnetic ground state among collinear orders", "method": {"name": "r²SCAN", "program": "dft", "known_error": "On metals with no moment on V to Ni or in an f shell in our tests, it told rightly whether a magnet has a net moment or is an antiferromagnet in 4 of 7, gave moments to 7 of 18 that have no magnetic order, and made weak magnets' moments several times too large."}, "notes": ["The moments are spins alone, and a site's is that within a sphere whose radius is about 0.4 of its atom's shortest bond.", "The measured crystal that matches it was made under high pressure, and may be only metastable at normal pressure.", "r²SCAN can give a metal moments that are too large, or that the real one lacks, and can choose the wrong order."], "caution": "Some of these results are doubtful; see the notes after them.", "structure": {"cell": {"a": 6.106, "b": 3.817, "c": 6.945}, "sites": [["Mo", "4c", 0.0265, 0.25, 0.1676], ["Ru", "4c", 0.1419, 0.25, 0.5673], ["P", "4c", 0.2606, 0.25, 0.8816]], "relaxed_in": "r²SCAN", "starting_structure": "a measured one from the Crystallography Open Database"}, "values": {"magnetic_order": "antiferromagnetic", "kind_of_order_is_decided_in_this_method": true, "net_moment_μB_per_formula_unit": 0.0, "site_moments_μB": {"Mo": [0.49, -0.49], "Ru": [0.03, -0.03]}, "list_of_orders": [{"order": "the ground state's order (spins opposed in none of the Mo–Mo pairs at 3.02 Å and all at 3.27 Å)", "energy_meV_per_magnetic_atom": -8.7}, {"order": "spins opposed in none of the Mo–Mo pairs at 3.02 Å and half at 3.27 Å", "energy_meV_per_magnetic_atom": -0.5}, {"order": "parallel spins", "energy_meV_per_magnetic_atom": 0}, {"order": "spins opposed in half of the Mo–Mo pairs at 3.02 Å and half at 3.27 Å", "energy_meV_per_magnetic_atom": 2.4}, {"order": "spins opposed in all of the Mo–Mo pairs at 3.02 Å and all at 3.27 Å", "energy_meV_per_magnetic_atom": 6.4}]}, "ground_state": {"method": "r²SCAN", "program": "dft", "energy_above_hull_meV_per_atom": 0}, "notes_on_the_results": {"notes": ["By their coarse meshes of k-points, the list's energies can be several meV off.", "Learned potentials relaxed some other structures of this formula and put them higher, and DFT didn't calculate them, so one may still be lower.", "Spins are parallel out to 3.03 Å, and opposed in all of the Mo–Mo pairs at 3.26 Å and in none at 3.82 Å. The spins form alternating (100) layers, 3.1 Å apart.", "This is the lowest state found from 14 collinear starts. The list's distances and energies, per Mo, are from rougher runs with fewer k-points, on the structure relaxed from parallel spins. With the two compared states relaxed and with the full k-points, this state lies 7.9 meV per Mo below parallel spins. The list leaves out further states, from +11.4 up."]}}